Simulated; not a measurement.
{"material": "HfO2 with Al on 6.25% of the cation sites, compensating vacancies on 1.56% of the O sites and uncompensated vacancies on 3.12% of the O sites, stress-free", "series": ["HfO2 with 2 Al on cation sites, 1 anion vacancy and n uncompensated anion vacancies, in a cell of 32 formula units, stress-free: the number n changes", "Fluorite oxides with 2 Al on cation sites, 1 anion vacancy and 2 uncompensated anion vacancies, in a cell of 32 formula units, stress-free: the host changes", "HfO2 with 2 X on cation sites, 1 anion vacancy and 2 uncompensated anion vacancies, in a cell of 32 formula units, stress-free: the element X changes"], "method": "Plane-wave PAW DFT in our DFT code, with static nuclei, in a neutral periodic cell of 32 formula units, Hf30Al2O61. Structures were searched with the learned potential PET-MAD, which also proposed the steps, and relaxed on r²SCAN+rVV10's forces at the k-point (¼, ¼, ¼). Values in r²SCAN, PBEsol and LDA are each relaxed again in that functional, on its own lattice, and HSE06's are single points on the r²SCAN+rVV10 structures. Energies, gaps and charges are taken on four k-points that include Γ, after a search for lower electronic states, which also tries spin in the main method, and in the others if the gap is narrow. A gap is between the last filled and the first empty level there, a defect's included. The smooth cutoff is centred at 570 eV, or 510 eV in HSE06. The cell's edges are free and its angles held, but for the monoclinic phase's own. The polar phase's long axis is a, its polar and spacer layers alternate along b, and its polar axis is c. Space groups are those of the pure oxides. Each phase was tested for a plateau by relaxing its atoms further, towards 0.001 eV/Å, and then its cell if they moved, and any fall of over 0.5 meV per formula unit was kept. The cations are in one fixed quasi-random arrangement. Coordinations are Hoppe's effective ones, with their weighted bond lengths. PET-MAD tried each compensating vacancy or guest anion on each site in turn, separately in each stress-free phase. Uncompensated vacancies were put in one at a time, and r²SCAN+rVV10 tried each on every distinct site of each stress-free phase. The search for the tetragonal phase leans against forms in which Hf and Zr lose their eighth bond, and of two searches for a sevenfold phase, one that keeps it whole is preferred to one that half collapses. Two cells' levels are lined up by the mean electrostatic potential at their O atoms. There is no vibrational, surface or interface energy.", "known_errors": ["The checks against measurements give mean differences, for r²SCAN+rVV10 unless another method is named. Our marks were set beforehand. A value's is in brackets, and changes between compositions or stresses have to be within 50% of their size, with 80% going the right way.", "The polar phase's lattice constants, against measured ones of HfO2 with Ce, Y or Zr and of ZrO2: 0.6% off on 16 values (mark 1%). This met our marks.", "The HSE06 gap, against a film of Hf0.5Zr0.5O2: 6% too high on 1 value (mark 10%). This met our marks.", "The tetragonal phase's energy over the monoclinic's at 0 K, against the heats of that change in hot HfO2 and ZrO2: 28% too high on 2 values (mark 30%); the change is 98% off. This missed our marks.", "Whether the dopants with which one lab found a high remanent polarisation (Y, La, Sr, Ba, Nd, Sm and Er) favour polar over monoclinic HfO2, at 6.25%, more than those with a low one (Al, Ga, In, Mg, Co and Ni): 42 of 42 pairs go the right way. This met our marks. The order within either group wasn't tested.", "Which way HfO2's phases move with more Y, Sr, Ba, Mg or Ce, against experiment: 5 of 6 go the right way. This met our marks. The wrong one is Mg's.", "Other dopants weren't checked, nor the effects of vacancies or strain.", "VASP's r²SCAN+rVV10 differs by 6% on 23 energies (of 36 meV per formula unit on average).", "In undoped crystals, on 33 energies (of 47 meV per formula unit on average), the differences from the RPA are 6% for r²SCAN+rVV10, 33% for r²SCAN, 13% for PBEsol, 35% for LDA and 50% for HSE06.", "A doped cell's stress-free phases are searched twice, the second time harder. So a lower form may remain.", "Another quasi-random arrangement of the dopants changed 84 energies between phases by 24% on average, and 28 meV per formula unit at most."], "doubts": ["Some of these results are doubtful; see the notes after them."], "energy_over_the_polar_phase_meV_per_formula_unit": {"monoclinic (P2₁/c)": {"r²SCAN+rVV10": -12.4, "r²SCAN": -30.5, "PBEsol": -30.2, "LDA": -16.8, "HSE06": -40.8, "methods_agree_on_the_sign": "yes"}, "antipolar orthorhombic (Pbca)": {"r²SCAN+rVV10": 19.2, "r²SCAN": 23.7, "PBEsol": 18.6, "LDA": 19.6, "HSE06": 26.9, "methods_agree_on_the_sign": "yes"}, "tetragonal (P4₂/nmc)": {"r²SCAN+rVV10": 31.6, "r²SCAN": 30.3, "PBEsol": 30.0, "LDA": 27.7, "HSE06": 25.8, "methods_agree_on_the_sign": "yes"}, "non-polar orthorhombic (Pbcn)": {"r²SCAN+rVV10": 94.2, "r²SCAN": 55.9, "PBEsol": 89.9, "HSE06": 35.7, "methods_agree_on_the_sign": "yes among these, but there is no value in LDA"}}, "lowest_of_these": {"r²SCAN+rVV10": "monoclinic", "r²SCAN": "monoclinic", "PBEsol": "monoclinic", "LDA": "monoclinic", "HSE06": "monoclinic"}, "changes": {"from": "HfO2 with Al on 6.25% of the cation sites and compensating vacancies on 1.56% of the O sites, stress-free", "the monoclinic (P2₁/c) phase's energy over the polar phase's, in meV per formula unit": {"r²SCAN+rVV10": 29.7, "r²SCAN": 28.5, "PBEsol": 27.3, "LDA": 29.2, "HSE06": 27.2, "methods_agree_on_the_sign": "yes"}, "the antipolar orthorhombic (Pbca) phase's energy over the polar phase's, in meV per formula unit": {"r²SCAN+rVV10": 22.7, "r²SCAN": 20.9, "PBEsol": 19.5, "LDA": 22.8, "HSE06": 19.1, "methods_agree_on_the_sign": "yes"}, "the tetragonal (P4₂/nmc) phase's energy over the polar phase's, in meV per formula unit": {"r²SCAN+rVV10": 12.0, "r²SCAN": 11.4, "PBEsol": 9.9, "LDA": 10.3, "HSE06": 10.1, "methods_agree_on_the_sign": "yes", "note": "In the other case the tetragonal cell has lost many of its eighth bonds."}, "the non-polar orthorhombic (Pbcn) phase's energy over the polar phase's, in meV per formula unit": {"r²SCAN+rVV10": 40.4, "r²SCAN": 41.5, "PBEsol": 38.2, "HSE06": 41.5, "methods_agree_on_the_sign": "yes among these, but there is no value in LDA", "note": "The other case's record lists a doubt on this."}, "the polar phase's gap, in eV": {"r²SCAN+rVV10": -3.06, "r²SCAN": -3.06, "PBEsol": -2.9, "LDA": -2.97, "HSE06": -3.62, "methods_agree_on_the_sign": "yes"}, "the polar phase's last filled and first empty levels, in eV": {"HSE06": [3.42, -0.2]}}, "phases": {"polar orthorhombic (Pca2₁)": {"search": "The last vacancy had 62 distinct sites, and r²SCAN+rVV10 refined 6.", "r²SCAN+rVV10": {"a_b_c_A": [5.211, 4.989, 5.011], "volume_per_cation_site_A3": 32.56, "by_element": {"Al": {"coordination": 5.1, "bond_A": 1.895, "bader_charge_e": 2.59}, "Hf": {"coordination": 6.4, "bond_A": 2.124, "bader_charge_e": 2.64}, "O": {"coordination": 3.3, "bond_A": 2.105, "bader_charge_e": -1.39}}, "mean_anion_shifts_from_fluorite_A": {"tetragonal_along_a": 0.359, "polar_along_c": 0.26, "antipolar_along_c": 0.275}, "rms_shift_from_the_pure_phase_A": 0.14}, "r²SCAN": {"a_b_c_A": [5.227, 5.001, 5.025]}, "PBEsol": {"a_b_c_A": [5.208, 4.989, 5.009]}, "LDA": {"a_b_c_A": [5.16, 4.949, 4.965]}, "gap_eV": {"r²SCAN+rVV10": 1.2, "r²SCAN": 1.24, "PBEsol": 0.88, "LDA": 0.79, "HSE06": 1.78}, "lowest_sites_found": [{"what": "anion vacancy", "bonded_sites": ["Al", "Hf", "Hf"], "nearest_dopant_A": 2.1, "nearest_vacancy_A": 3.9}, {"what": "anion vacancy", "bonded_sites": ["Al", "Hf", "Hf", "Hf"], "nearest_dopant_A": 2.2, "nearest_vacancy_A": 4.2}, {"what": "anion vacancy", "bonded_sites": ["Al", "Hf", "Hf", "Hf"], "nearest_dopant_A": 2.2, "nearest_vacancy_A": 3.9}]}, "monoclinic (P2₁/c)": {"search": "The last vacancy had 62 distinct sites, and r²SCAN+rVV10 refined 6.", "r²SCAN+rVV10": {"a_b_c_A": [5.249, 5.09, 5.136], "angles_deg": [90.0, 90.0, 99.3], "volume_per_cation_site_A3": 33.85, "by_element": {"Al": {"coordination": 5.2, "bond_A": 1.919, "bader_charge_e": 2.58}, "Hf": {"coordination": 6.4, "bond_A": 2.116, "bader_charge_e": 2.63}, "O": {"coordination": 3.3, "bond_A": 2.103, "bader_charge_e": -1.38}}}, "r²SCAN": {"a_b_c_A": [5.278, 5.11, 5.138], "angles_deg": [90.0, 90.0, 99.4]}, "PBEsol": {"a_b_c_A": [5.253, 5.091, 5.136], "angles_deg": [90.0, 90.0, 99.5]}, "LDA": {"a_b_c_A": [5.196, 5.043, 5.1], "angles_deg": [90.0, 90.0, 99.5]}, "gap_eV": {"r²SCAN+rVV10": 1.37, "r²SCAN": 1.38, "PBEsol": 1.05, "LDA": 0.96, "HSE06": 1.98}, "last_filled_and_first_empty_levels'_shifts_from_the_polar_phase_eV": {"HSE06": [0.06, 0.26]}, "lowest_sites_found": [{"what": "anion vacancy", "bonded_sites": ["Al", "Hf", "Hf"], "nearest_dopant_A": 2.1, "nearest_vacancy_A": 3.0}, {"what": "anion vacancy", "bonded_sites": ["Al", "Hf", "Hf", "Hf"], "nearest_dopant_A": 2.2, "nearest_vacancy_A": 3.0}, {"what": "anion vacancy", "bonded_sites": ["Hf", "Hf", "Hf", "Hf"], "nearest_dopant_A": 5.9, "nearest_vacancy_A": 4.2}]}, "antipolar orthorhombic (Pbca)": {"search": "The last vacancy had 62 distinct sites, and r²SCAN+rVV10 refined 6.", "r²SCAN+rVV10": {"a_b_c_A": [5.186, 4.976, 5.003], "volume_per_cation_site_A3": 32.28, "by_element": {"Al": {"coordination": 5.7, "bond_A": 1.958, "bader_charge_e": 2.6}, "Hf": {"coordination": 6.4, "bond_A": 2.122, "bader_charge_e": 2.64}, "O": {"coordination": 3.4, "bond_A": 2.109, "bader_charge_e": -1.38}}}, "r²SCAN": {"a_b_c_A": [5.197, 4.99, 5.02]}, "PBEsol": {"a_b_c_A": [5.186, 4.976, 5.003]}, "LDA": {"a_b_c_A": [5.143, 4.934, 4.958]}, "gap_eV": {"r²SCAN+rVV10": 1.45, "r²SCAN": 1.46, "PBEsol": 1.15, "LDA": 1.09, "HSE06": 2.04}, "last_filled_and_first_empty_levels'_shifts_from_the_polar_phase_eV": {"HSE06": [-0.12, 0.14]}, "lowest_sites_found": [{"what": "anion vacancy", "bonded_sites": ["Hf", "Hf", "Hf", "Hf"], "nearest_dopant_A": 4.0, "nearest_vacancy_A": 2.6}, {"what": "anion vacancy", "bonded_sites": ["Al", "Hf", "Hf", "Hf"], "nearest_dopant_A": 2.2, "nearest_vacancy_A": 5.6}, {"what": "anion vacancy", "bonded_sites": ["Hf", "Hf", "Hf", "Hf"], "nearest_dopant_A": 4.4, "nearest_vacancy_A": 2.6}]}, "tetragonal (P4₂/nmc)": {"search": "The last vacancy had 62 distinct sites, and r²SCAN+rVV10 refined 6.", "r²SCAN+rVV10": {"a_b_c_A": [5.144, 5.039, 5.036], "volume_per_cation_site_A3": 32.64, "by_element": {"Al": {"coordination": 4.0, "bond_A": 1.793, "bader_charge_e": 2.58}, "Hf": {"coordination": 6.4, "bond_A": 2.13, "bader_charge_e": 2.65}, "O": {"coordination": 3.2, "bond_A": 2.101, "bader_charge_e": -1.39}}, "rms_shift_from_the_pure_phase_A": 0.34, "share_of_Hf_and_Zr_with_eight_bonds_of_those_that_vacancies_allow": 0.43}, "r²SCAN": {"a_b_c_A": [5.163, 5.051, 5.047]}, "PBEsol": {"a_b_c_A": [5.138, 5.04, 5.035]}, "LDA": {"a_b_c_A": [5.084, 4.998, 4.994]}, "gap_eV": {"r²SCAN+rVV10": 1.8, "r²SCAN": 1.83, "PBEsol": 1.42, "LDA": 1.31, "HSE06": 2.49}, "last_filled_and_first_empty_levels'_shifts_from_the_polar_phase_eV": {"HSE06": [-0.24, 0.48]}, "lowest_sites_found": [{"what": "anion vacancy", "bonded_sites": ["Al", "Hf", "Hf", "Hf"], "nearest_dopant_A": 2.1, "nearest_vacancy_A": 4.4}, {"what": "anion vacancy", "bonded_sites": ["Hf", "Hf", "Hf", "Hf"], "nearest_dopant_A": 4.5, "nearest_vacancy_A": 4.4}, {"what": "anion vacancy", "bonded_sites": ["Hf", "Hf", "Hf", "Hf"], "nearest_dopant_A": 5.6, "nearest_vacancy_A": 6.3}]}, "non-polar orthorhombic (Pbcn)": {"search": "The last vacancy had 62 distinct sites, and r²SCAN+rVV10 refined 6.", "r²SCAN+rVV10": {"a_b_c_A": [5.612, 4.9, 5.152], "volume_per_cation_site_A3": 35.42, "by_element": {"Al": {"coordination": 5.4, "bond_A": 1.905, "bader_charge_e": 2.6}, "Hf": {"coordination": 5.6, "bond_A": 2.075, "bader_charge_e": 2.65}, "O": {"coordination": 2.9, "bond_A": 2.062, "bader_charge_e": -1.39}}}, "r²SCAN": {"a_b_c_A": [5.667, 4.891, 5.18]}, "PBEsol": {"a_b_c_A": [5.618, 4.903, 5.15]}, "gap_eV": {"r²SCAN+rVV10": 1.29, "r²SCAN": 1.28, "PBEsol": 1.06, "HSE06": 1.82}, "last_filled_and_first_empty_levels'_shifts_from_the_polar_phase_eV": {"HSE06": [-0.09, -0.06]}, "lowest_sites_found": [{"what": "anion vacancy", "bonded_sites": ["Hf", "Hf", "Hf"], "nearest_dopant_A": 5.5, "nearest_vacancy_A": 4.0}, {"what": "anion vacancy", "bonded_sites": ["Hf", "Hf", "Hf"], "nearest_dopant_A": 5.5, "nearest_vacancy_A": 4.0}, {"what": "anion vacancy", "bonded_sites": ["Al", "Hf", "Hf"], "nearest_dopant_A": 2.0, "nearest_vacancy_A": 4.1}]}}, "r²SCAN+rVV10_structure_of_the_polar_phase": {"cell_A": [[10.422, 0.0, 0.0], [0.0, 9.978, 0.0], [0.0, 0.0, 10.021]], "fractional_positions": {"Al": "0.0059 0.0023 0.0147; 0.2173 0.4947 0.2678", "Hf": "0.0158 0.0081 0.4998; 0.9825 0.2370 0.2418; 0.9811 0.2336 0.7630; 0.0243 0.5070 0.0050; 0.0125 0.5036 0.5015; 0.9927 0.7435 0.2508; 0.9839 0.7448 0.7505; 0.2340 0.0089 0.2452; 0.2359 0.0120 0.7420; 0.2673 0.2537 0.0159; 0.2654 0.2420 0.4977; 0.2291 0.5095 0.7456; 0.2801 0.7278 0.0141; 0.2642 0.7336 0.4871; 0.5118 0.0119 0.9989; 0.5159 0.0068 0.4981; 0.4853 0.2484 0.2517; 0.4800 0.2467 0.7503; 0.5201 0.5162 0.9978; 0.5149 0.5091 0.4942; 0.4899 0.7379 0.2448; 0.4793 0.7432 0.7431; 0.7328 0.0102 0.2442; 0.7352 0.0148 0.7513; 0.7623 0.2404 0.9902; 0.7673 0.2413 0.4996; 0.7392 0.5075 0.2488; 0.7345 0.5123 0.7476; 0.7733 0.7489 0.9988; 0.7659 0.7422 0.4983", "O": "0.1312 0.1413 0.1218; 0.1167 0.1414 0.3729; 0.1347 0.1459 0.6267; 0.0901 0.0879 0.8777; 0.0707 0.4043 0.1839; 0.1840 0.4095 0.4310; 0.0623 0.4090 0.6828; 0.1788 0.4001 0.9183; 0.1615 0.6174 0.1319; 0.1149 0.6349 0.3723; 0.1310 0.6448 0.6226; 0.1208 0.6509 0.8799; 0.0812 0.8958 0.1438; 0.1760 0.9008 0.4130; 0.0725 0.9056 0.6724; 0.3838 0.1111 0.1286; 0.3658 0.1021 0.3750; 0.3824 0.1046 0.6265; 0.3507 0.1141 0.8789; 0.3157 0.3570 0.1870; 0.4365 0.3347 0.4357; 0.3152 0.3417 0.6783; 0.4364 0.3417 0.9364; 0.3607 0.5964 0.3501; 0.3797 0.6045 0.6166; 0.3701 0.5990 0.8761; 0.3242 0.8394 0.1781; 0.4330 0.8340 0.4295; 0.3126 0.8402 0.6706; 0.4081 0.8562 0.9162; 0.6310 0.1489 0.1233; 0.6171 0.1450 0.3731; 0.6320 0.1470 0.6243; 0.6091 0.1458 0.8744; 0.5634 0.4204 0.1832; 0.6842 0.4095 0.4295; 0.5650 0.4143 0.6809; 0.6869 0.4172 0.9292; 0.6427 0.6461 0.1234; 0.6187 0.6434 0.3732; 0.6298 0.6470 0.6217; 0.6170 0.6560 0.8731; 0.5671 0.9104 0.1746; 0.6821 0.9103 0.4265; 0.5643 0.9123 0.6813; 0.6822 0.9164 0.9337; 0.8842 0.0964 0.1066; 0.8672 0.1015 0.3711; 0.8841 0.1014 0.6306; 0.8160 0.3359 0.1799; 0.9343 0.3350 0.4269; 0.8181 0.3429 0.6778; 0.9379 0.3323 0.9389; 0.8960 0.6099 0.1260; 0.8673 0.6049 0.3750; 0.8815 0.6077 0.6251; 0.8703 0.6086 0.8770; 0.8223 0.8408 0.1821; 0.9343 0.8400 0.4263; 0.8161 0.8417 0.6792; 0.9366 0.8597 0.9248"}}, "notes_on_the_results": {"doubts": ["The cell that is listed as tetragonal is so only on average. It has distorted with the cell's own period, and only 43% of the Hf and Zr that could have eight bonds keep them. An undistorted tetragonal phase would lie higher.", "In LDA, the Pbcn phase relaxed to a structure nearer to the polar phase. It ended 0.13 Å rms from the pure polar phase, with 0 atoms over 0.7 Å from its sites, and 9% of the way to the monoclinic phase."]}, "run_times": ["one phase's search with PET-MAD, and its r²SCAN+rVV10 relaxations in our DFT code, 10 runs (95 atoms): 638 to 3,244 s each on 4 vCPUs (AMD EPYC).", "r²SCAN+rVV10 single points in our DFT code with a vacancy on each distinct site, and relaxations with steps from PET-MAD, 10 runs (93 to 94 atoms): 1,783 to 3,165 s each on 8 vCPUs (AMD EPYC).", "tighter r²SCAN+rVV10 relaxations of the phases in our DFT code, 5 runs (93 atoms): 117 to 248 s each on 8 vCPUs (Intel Xeon).", "r²SCAN+rVV10 single points in our DFT code, with a search for lower electronic states and Bader charges (93 atoms): 4,461 s on 8 vCPUs (AMD EPYC 9755).", "the phases, bands and saddle relaxed again in r²SCAN, in our DFT code, with steps from PET-MAD (93 atoms): 29,916 s on 8 vCPUs (AMD EPYC).", "tighter r²SCAN relaxations of the phases in our DFT code (93 atoms): 254 s on 8 vCPUs (AMD EPYC).", "r²SCAN single points in our DFT code, with a search for lower electronic states (93 atoms): 734 s on 8 vCPUs (AMD EPYC).", "the phases, bands and saddle relaxed again in PBEsol, in our DFT code, with steps from PET-MAD (93 atoms): 17,105 s on 8 vCPUs (Intel Xeon 6975P-C).", "tighter PBEsol relaxations of the phases in our DFT code (93 atoms): 243 s on 8 vCPUs (AMD EPYC 9755).", "PBEsol single points in our DFT code, with a search for lower electronic states (93 atoms): 238 s on 8 vCPUs (AMD EPYC 9755).", "the phases, bands and saddle relaxed again in LDA, in our DFT code, with steps from PET-MAD (93 atoms): 12,440 s on 8 vCPUs (AMD EPYC 9755).", "tighter LDA relaxations of the phases in our DFT code (93 atoms): 226 s on 8 vCPUs (AMD EPYC 9755).", "LDA single points in our DFT code, with a search for lower electronic states (93 atoms): 475 s on 8 vCPUs (AMD EPYC 9755).", "HSE06 single points in our DFT code, with a search for lower electronic states (93 atoms): 280 s on one H100."]}